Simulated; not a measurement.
{"formula": "C22H10Cl2F2O4", "space_group": "P2_1/c", "property": "electric field gradients and quadrupole couplings", "method": {"name": "r²SCAN+rVV10", "program": "dft", "known_error": "In our tests on 74 crystals, 83 quadrupole couplings of various elements lay typically 10% from the measured ones, and within 25% four times in five, though small ones can be far off."}, "notes": ["The gradients are for atoms at rest. Vzz is the tensor's principal value of largest size. A coupling is the size of eQVzz/h, for the isotope's tabulated quadrupole moment Q (Stone, IAEA, INDC(NDS)-0833, 2021). A site's number counts its element's sites in the structure's order.", "Our tests had no ²H. Where water or a CH₃, NH₃ or NH₄ group turns, a measured coupling is an average, and can be far smaller.", "The remaining notes are on the crystal's structure and ground state.", "In a crystal of molecules, the gap in r²SCAN+rVV10 was typically 35 to 45% narrower than by G₀W₀ in our tests."], "structure": {"cell": {"a": 12.709, "b": 5.993, "c": 11.513, "beta": 97.12}, "sites": [["C", "4e", 0.0073, 0.1831, 0.0687], ["C", "4e", 0.0389, 0.1292, 0.6474], ["C", "4e", 0.0933, 0.627, 0.4839], ["C", "4e", 0.0978, 0.0618, 0.0535], ["C", "4e", 0.1915, 0.1777, 0.1194], ["C", "4e", 0.2387, 0.667, 0.7379], ["C", "4e", 0.2674, 0.0439, 0.2021], ["C", "4e", 0.3072, 0.7114, 0.3175], ["C", "4e", 0.3648, 0.1347, 0.248], ["C", "4e", 0.4029, 0.6935, 0.8616], ["C", "4e", 0.4334, 0.0172, 0.3288], ["H", "4e", 0.1622, 0.7258, 0.4705], ["H", "4e", 0.1623, 0.7378, 0.7056], ["H", "4e", 0.2866, 0.5463, 0.3455], ["H", "4e", 0.3874, 0.2015, 0.7203], ["H", "4e", 0.5085, 0.0875, 0.3666], ["O", "4e", 0.0124, 0.0204, 0.3188], ["O", "4e", 0.1464, 0.1451, 0.6804], ["Cl", "4e", 0.2638, 0.1873, 0.5099], ["F", "4e", 0.4688, 0.6903, 0.4395]], "relaxed_in": "r²SCAN+rVV10", "starting_structure": "a measured one from the Crystallography Open Database"}, "values": {"sites": {"C1": {"Vzz_1e21_V_per_m2": 2.38, "asymmetry": 0.48}, "C2": {"Vzz_1e21_V_per_m2": -3.66, "asymmetry": 0.68}, "C3": {"Vzz_1e21_V_per_m2": 3.09, "asymmetry": 0.18}, "C4": {"Vzz_1e21_V_per_m2": 2.47, "asymmetry": 0.65}, "C5": {"Vzz_1e21_V_per_m2": -3.99, "asymmetry": 0.66}, "C6": {"Vzz_1e21_V_per_m2": 3.24, "asymmetry": 0.14}, "C7": {"Vzz_1e21_V_per_m2": -1.79, "asymmetry": 0.52}, "C8": {"Vzz_1e21_V_per_m2": 2.31, "asymmetry": 0.17}, "C9": {"Vzz_1e21_V_per_m2": 3.09, "asymmetry": 0.08}, "C10": {"Vzz_1e21_V_per_m2": -4.5, "asymmetry": 0.65}, "C11": {"Vzz_1e21_V_per_m2": 2.27, "asymmetry": 0.22}, "H1": {"Vzz_1e21_V_per_m2": 2.81, "asymmetry": 0.05, "isotope": "2H", "quadrupole_coupling_size_MHz": 0.194, "highest_NQR_line_MHz": 0.148}, "H2": {"Vzz_1e21_V_per_m2": 2.84, "asymmetry": 0.07, "isotope": "2H", "quadrupole_coupling_size_MHz": 0.196, "highest_NQR_line_MHz": 0.15}, "H3": {"Vzz_1e21_V_per_m2": 2.84, "asymmetry": 0.05, "isotope": "2H", "quadrupole_coupling_size_MHz": 0.197, "highest_NQR_line_MHz": 0.15}, "H4": {"Vzz_1e21_V_per_m2": 2.88, "asymmetry": 0.06, "isotope": "2H", "quadrupole_coupling_size_MHz": 0.199, "highest_NQR_line_MHz": 0.152}, "H5": {"Vzz_1e21_V_per_m2": 2.87, "asymmetry": 0.06, "isotope": "2H", "quadrupole_coupling_size_MHz": 0.198, "highest_NQR_line_MHz": 0.152}, "O1": {"Vzz_1e21_V_per_m2": -14.5, "asymmetry": 0.07, "isotope": "17O", "quadrupole_coupling_size_MHz": 8.96, "highest_NQR_line_MHz": 2.68}, "O2": {"Vzz_1e21_V_per_m2": 15.5, "asymmetry": 0.55, "isotope": "17O", "quadrupole_coupling_size_MHz": 9.62, "highest_NQR_line_MHz": 2.74}, "Cl": {"Vzz_1e21_V_per_m2": 35.9, "asymmetry": 0.07, "Vzz_axis": "towards a neighbouring C", "isotope": "35Cl", "quadrupole_coupling_size_MHz": 70.9, "highest_NQR_line_MHz": 35.5}, "F": {"Vzz_1e21_V_per_m2": 27.3, "asymmetry": 0.22}}}, "ground_state": {"method": "r²SCAN+rVV10", "program": "dft", "energy_above_hull_meV_per_atom": 281, "magnetic_order": "none"}, "notes_on_the_results": {"notes": ["Among the atoms of Cl, Vzz lies along 2 different directions.", "By Löwdin's projections, Cl's p orbital along the axis of Vzz holds 1.28 electrons, and the two across it 1.95 each on average. These counts move charge from anions to cations, so they compare only between sites with like neighbours, and to about 0.03 electron. In our tests such counts followed large changes of a gradient, but not always those of about 10%."]}, "run_times": {"this_property": ["r²SCAN+rVV10 single point with electric field gradients (80 atoms, 48 k-points): 52 s on 16 vCPUs (Intel Xeon).", "r²SCAN+rVV10 single point (80 atoms, 48 k-points): 82 s on 16 vCPUs (Intel Xeon).", "Together these used 36 vCPU-minutes."]}}